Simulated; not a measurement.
{"formula": "Ir2Te2BrCl", "space_group": "Pmm2", "property": "Bader charges", "method": {"name": "r²SCAN+rVV10, with Bader's analysis of the density", "program": "our DFT code", "known_error": "In our tests on over 100 crystals, our DFT code's and VASP's mean charges of an element differed by 0.01 e in the median, and by about 0.3 e at most, in perchlorates, where our DFT code's match a calculation with all the electrons."}, "notes": ["Sites are numbered by element in the order of the structure's list, and are given only where an element's atoms differ by 0.05 e or more.", "A Bader charge is not an oxidation state: in a salt it's usually smaller, and in an alloy it also counts how the atoms share the space.", "Our own script averages the atoms' charges, and gives any maximum of the density on a bond between two like atoms of a non-metal or metalloid to those atoms.", "Electrons between the atoms, as in an electride, count as an atom's unless the density has a maximum there.", "The values leave out spin–orbit coupling."], "caution": "The crystal's structure or ground state is in some doubt; see the notes after the results.", "values": {"mean_charges_e": {"Ir": -0.03, "Te": 0.44, "Br": -0.34, "Cl": -0.49}, "charges_of_unlike_sites_e": {"Ir1": 0.01, "Ir2": -0.07}, "mean_basin_volumes_Å3": {"Ir": 19.2, "Te": 24.9, "Br": 31.2, "Cl": 27.1}}, "structure": {"cell": {"a": 3.806, "b": 5.224, "c": 7.376}, "sites": [["Ir", "1a", 0, 0, 0], ["Ir", "1d", 0.5, 0.5, 0.3098], ["Te", "1b", 0, 0.5, 0.0734], ["Te", "1c", 0.5, 0, 0.2351], ["Br", "1b", 0, 0.5, 0.5468], ["Cl", "1c", 0.5, 0, 0.7808]], "relaxed_in": "r²SCAN+rVV10", "starting_structure": "a calculated one, made by putting other elements into a structure from the Materials Project or the Crystallography Open Database and relaxing it with the learned potential PET-OMat"}, "ground_state": {"method": "r²SCAN+rVV10", "program": "our DFT code", "energy_above_hull_meV_per_atom": 77, "magnetic_order": "none"}, "notes_on_the_results": {"notes": ["The remaining notes are on the crystal's structure and ground state.", "The crystal's relaxation moved far from the starting structure.", "The ground state's bands, in r²SCAN+rVV10, touch or overlap only slightly, and that functional can close a real gap."]}, "run_times": {"this_property": ["Our DFT code, r²SCAN+rVV10 single point with Bader charges (6 atoms, 600 k-points): 55 s on 4 vCPUs (Intel Xeon)."]}}